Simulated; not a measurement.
{"formula": "HgTe", "space_group": "P3_221", "property": "point defect", "of": {"defect": "Te vacancy"}, "method": {"name": "r²SCAN+rVV10 supercell at one k-point, searched from several starting structures in PBEsol, corrected for its size, and set against HSE06's band edges", "program": "VASP 6.6.1, with our DFT code for the band edges and the permittivity, and pydefect 0.10.1 for the correction", "known_error": "Seven anion vacancies' levels were 0.6 eV from measured ones on average; formation energies were 0.5 eV off for Schottky and Frenkel pairs, nearly all in halides, and a like calculation of neutral oxygen vacancies was 0.8 eV off."}, "notes": ["Charges from +2 to −2 were calculated, in a supercell of 54 atoms whose images lie 13.0 Å apart. There, at one mean-value k-point, away from Γ, VASP relaxed 15 defect structures with PBEsol, and then, with r²SCAN+rVV10, the best at each charge that the defect held. A relaxation stops, often at its first step in the second functional, once it is predicted to gain under 4 meV more in the first or 8 meV in the second, and that gain is counted. One that runs out of steps may have up to 50 meV left. The size correction (after Kumagai and Oba) uses a static permittivity of 28 to 42 by axis.", "The remaining notes are on the crystal's structure and ground state.", "Without spin–orbit coupling, a narrow gap in r²SCAN+rVV10 of a compound of Sb, Te, Hg or Tl can be too wide as well as too narrow."], "caution": "Some of these results are doubtful; see the notes after them.", "values": {"host_band_gap_eV": 0.95, "stable_charges": [2, 0, -2], "further_charges_may_be_stable": true, "transition_levels": [{"charges": "+2/0", "above_valence_band_eV": 0.18, "below_conduction_band_eV": 0.77}, {"charges": "0/-2", "above_valence_band_eV": 0.72, "below_conduction_band_eV": 0.24}], "formation_energy_with_fermi_level_at_valence_band_top_eV": {"+2": 0.35, "0": 0.72, "-1": 1.56, "-2": 2.16}, "formation_energy_with_fermi_level_in_mid_gap_eV": 0.72, "growth_for_these_energies": {"favours_the_defect": "most", "chemical_potentials_from_elements_at_0_K_eV": {"Te": -0.3}, "in_equilibrium_with": ["elemental Hg"]}, "opposite_growth": {"chemical_potentials_from_elements_at_0_K_eV": {"Te": 0.0}, "in_equilibrium_with": ["elemental Te"], "adds_to_formation_energy_eV": 0.3}, "capture_of_a_carrier": {"charge_before": -2, "captures": "hole", "zero_phonon_line_eV": 0.6, "relaxation_energy_eV": 0.37, "mean_phonon_energy_meV": 5, "huang_rhys_factor": 68.9, "classical_barrier_to_nonradiative_capture_eV": 0.04, "emission_peak_if_radiative_eV": null, "emission_width_at_300_K_eV": null}}, "structure": {"cell": {"a": 4.558, "c": 10.284}, "sites": [["Hg", "3a", 0.3374, 0, "2/3"], ["Te", "3b", 0.4695, 0, "1/6"]], "relaxed_in": "r²SCAN+rVV10", "starting_structure": "a calculated one from the Materials Project"}, "ground_state": {"method": "r²SCAN+rVV10", "program": "our DFT code", "energy_above_hull_meV_per_atom": 9, "magnetic_order": "none"}, "notes_on_the_results": {"notes": ["Aligned by the mean electrostatic potential, HSE06's valence-band top lies 0.18 eV below r²SCAN+rVV10's, and its conduction-band bottom 0.11 eV above r²SCAN+rVV10's, whose gap is 0.66 eV with the supercell's settings. These values leave out spin–orbit coupling, which narrows the ground state's gap by 0.04 eV. Unless it is said below, a deep level stays put while those edges move, so its depth changes by that edge's shift.", "The level (+2/0) is where those two charges cross, but the charge +1 may be stable between them, since not every starting structure settled in the search for a distortion that traps its electron. The charge of 0 may not be stable at all, since the state at a charge of +1 may lie lower. The level (0/−2) takes more than one electron at once (negative U), and there the charge −1 lies 0.12 eV higher.", "At a charge of +2, one Hg atom nearby moves 1.0 Å away from the site, and then has 3 Te at 2.76 to 2.84 Å, while 2 other Hg atoms move 0.6 to 0.9 Å away from the site. At a charge of 0, one Hg atom nearby moves 2.0 Å towards the site, and then has 3 Hg at 3.04 to 3.67 Å and 1 Te at 3.70 Å. At a charge of −2, one Hg atom nearby moves 3.0 Å, into the empty site, and then has 4 Hg at 2.84 to 3.30 Å.", "At a charge of −2 the defect can capture a hole from the valence-band top, which frees 0.60 eV. The atoms then move, by 23.2 amu^½ Å in mass-weighted distance, and give 0.37 eV to phonons, so the emission peaks at 0.24 eV. Of that relaxation, 0.06 eV is the correction for the cell's size, mostly for the ions' polarisation beyond it. The motion and its forces are only those within the cell. By the forces that set off that motion, the phonons' mean energy is 5 meV, and so the Huang–Rhys factor is 69. That makes the band 0.10 eV wide at half its height in the cold, and 0.32 eV at 300 K. The two states' parabolas cross 0.04 eV up, which is the classical barrier to capture without light. Any error in HSE06's gap passes into these energies. This capture is at the level (−1/−2), 0.60 eV above the valence-band top and 0.35 eV below the conduction-band bottom. That isn't among the levels above, since the state at a charge of −1 misses being stable by 0.12 eV where it comes nearest. In that state, with one unpaired electron and 54% of the atoms' spin on two Hg and one Te, one Hg atom nearby moves 1.9 Å towards the site, and then has 2 Hg at 2.94 to 3.19 Å and 1 Te at 3.31 Å. Stiff modes rule the phonons' mean energy, so the Huang–Rhys factor is a lower bound. By these energies so much of what the capture frees goes to phonons that it would hardly give light, so its peak and width are only for information. In our tests in GaN, this method's emission peaks were 0.15 to 0.9 eV too low.", "That near the conduction-band bottom, and at so high a charge, (0/−2) may not lie in the gap at all, given the error of the correction for the cell's size. Not every starting structure settled in the search for a distortion that traps an electron at a charge of +2, so a lower state at a charge of +1 may have been missed.", "These further numbers aren't settled. By r²SCAN+rVV10's own states, at +2, +1, 0, −1 and −2, (+2/+1) lies 0.12 eV inside the conduction band. A carrier in a wide orbital is counted from its band edge there, and moves with it from r²SCAN to HSE06. The energy of so spread an electron depends on the cell. At its one k-point, the perfect crystal's lowest empty level lies 0.48 eV above the conduction-band bottom.", "At a charge of −2 it has in effect become Hg on Te's site beside a vacancy of Hg. No barrier to that change was calculated, so a plain vacancy may persist, with other levels. Only the nearest neighbours are listed, so longer bonds may be left out.", "The remaining notes are on the crystal's structure and ground state.", "The crystal lies 9 meV per atom above another structure of this formula, a measured one (COD 1537778) in space group F-43m."]}, "run_times": {"this_property": ["Our DFT code, r²SCAN single point, 2 runs (6 atoms): 9 s (75 k-points) and 18 s (243 k-points) on 4 vCPUs (Intel Xeon Platinum 8488C).", "Our DFT code, r²SCAN single point with band energies, 3 runs (6 atoms, 144 k-points): from 12 s (bands at 18 k-points) to 29 s (bands at 113 k-points) on 4 vCPUs, summing to 59 s.", "Our DFT code, HSE06 single point with band energies (6 atoms, 108 k-points, bands at 4 k-points): 56 s on 16 vCPUs (AMD EPYC).", "Our DFT code, r²SCAN DFPT Γ-point phonons, permittivity and Born charges with their ground state (6 atoms, 144 k-points, 576-point k-mesh for the density and further k-points of its own for the field's response): 76 s on 16 vCPUs (AMD EPYC).", "pydefect, finite-size charge corrections, 17 runs: 2 to 3 s each on 4 vCPUs, summing to 43 s.", "Its runs, timed or not, include those on the perfect crystal, and any on an element, but not those behind its hull of competing phases."]}}